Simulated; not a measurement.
{"formula": "LiYSeS", "space_group": "R3m", "property": "lattice thermal conductivity", "of": {"temperature_K": 600}, "method": {"name": "the phonons' Boltzmann equation with three-phonon, four-phonon and isotope scattering, and wave-like tunnelling between branches, on forces from r²SCAN", "program": "The DFT code, phono3py 4.13 and FourPhonon 1.3, with our own scripts for the force constants", "known_error": "In our tests near 300 K, some in PBEsol, crystals that were too anharmonic for this method or had imaginary modes came out at 0.3 to 4 times the measured value."}, "notes": ["Se and S are ordered here on sites with like surroundings, over which a real sample may mix them at random. The conductivity is the ordered model's. Scattering by disorder is left out, so the disordered alloy's may be several times lower, above all where it mixes unlike masses.", "Wavevectors q are in the reciprocal axes of the conventional cell.", "The remaining notes are on the crystal's structure and ground state.", "The gap in r²SCAN is typically 20 to 30% too narrow, by our tests."], "caution": "Some of these results are doubtful; see the notes after them.", "structure": {"cell": {"a": 3.986, "c": 18.999}, "sites": [["Li", "3a", 0, 0, 0], ["Y", "3a", 0, 0, 0.4957], ["Se", "3a", 0, 0, 0.2512], ["S", "3a", 0, 0, 0.7509]], "relaxed_in": "r²SCAN", "starting_structure": "a calculated one from the Open Quantum Materials Database"}, "values": {"conductivity_W_per_m_K": null}, "ground_state": {"method": "r²SCAN", "program": "dft", "energy_above_hull_meV_per_atom": 6, "magnetic_order": "none"}, "notes_on_the_results": {"notes": ["The conductivity isn't settled, since at 600 K the calculated widths of its phonons are on average 40.4% of their frequencies, counting none as over 100%, and we trust this perturbation theory only up to 8%. Without four-phonon scattering, whose calculated rates are unsure once they are so high, the mean width would be 6.9%. The fitted force constants give no imaginary phonon.", "The solution itself came to 0.88 W/(m K), as a mean over directions. That and the figures below may be far off, and count as no values. In our tests, crystals that were too anharmonic mostly came out at 0.4 to 0.9 times their measured conductivities, but CuI at 4 times. The force constants were fitted to the forces in 150 randomly displaced supercells, with Born charges found by perturbation theory with r²SCAN.", "By direction, the solution came to 1.05 W/(m K) in the plane of a and b, and 0.55 along c.", "The heat capacity is 1.87 MJ/(m³ K). In displacements as large as classical thermal motion's, the cubic forces are 28% of the harmonic ones. The strongest bonds set that figure, which says little of a loosely held atom. Over all the modes, most of which carry little heat, the phonons' widths are on average 40.4% of their frequencies, and would be 6.9% without four-phonon scattering. Four-phonon collisions make 38% of the scattering of those that carry the heat.", "Half of the heat is carried by phonons below 67 cm⁻¹, and nine tenths below 217, in a spectrum that reaches 335. Half is carried by free paths of over 2.9 nm, in modes that hold 2.3% of the heat capacity. Half is carried by phonons that are faster than 2.6 km/s, and half by those that live longer than 1.0 ps. These medians follow whichever modes still carry the heat, so more scattering can raise them.", "By frequency, in steps of 50 cm⁻¹ from zero, the shares of the heat are 32, 45, 12, 1, 3 and 7%, with 1% above 300. By branch, counted from the lowest at each wavevector, the first 6 carry 14, 41, 33, 0, 0 and 0%, and the other 6 together 11%.", "These are the 8 modes with the largest shares of the heat on this mesh of 3,249 wavevectors, each with its number of equivalent wavevectors, its frequency, speed and lifetime, and their joint share: branch 3 at q = (1/19, 0, 0), ×6, 27 cm⁻¹, 5.2 km/s, 6.3 ps, 4.0%; branch 2 at q = (1/19, 0, 0), ×6, 15 cm⁻¹, 3.0 km/s, 11 ps, 2.4%; branch 2 at q = (1/19, 0, 1/3), ×6, 22 cm⁻¹, 2.8 km/s, 9.8 ps, 1.8%; branch 2 at q = (1/19, 1/19, 2/3), ×12, 41 cm⁻¹, 2.5 km/s, 7.0 ps, 1.5%; branch 2 at q = (2/19, 0, 1/3), ×6, 35 cm⁻¹, 2.8 km/s, 9.0 ps, 1.3%; branch 3 at q = (1/19, 1/19, 1/3), ×12, 48 cm⁻¹, 4.6 km/s, 1.6 ps, 1.2%; branch 2 at q = (0, 1/19, 1/3), ×6, 22 cm⁻¹, 2.9 km/s, 6.0 ps, 1.2%; branch 2 at q = (1/19, 1/19, 0), ×6, 28 cm⁻¹, 3.1 km/s, 6.7 ps, 1.2%. The modes nearest Γ also stand for the longer waves that the mesh misses, so their shares, and those of the lowest frequencies, depend on the mesh. The four-phonon rates are sampled at random, so the lifetime and share of a mode that is scattered mostly that way can be far off.", "It would be 53% higher without four-phonon scattering, the same with one isotope of each element, and the same by relaxation times, which treat every collision as resisting the flow. Tunnelling between modes gives 32% of it, or 0.28 W/(m K), which is left out of the shares of the heat above. Our own correction for the longest sound waves, which phono3py's mesh samples poorly, gives 4% of the conductivity. In grains of 100 nm, whose walls scatter every phonon, it is 0.84 W/(m K), or 95% as much. That includes 0.28 W/(m K) of tunnelling, which was calculated again with the walls' scattering added to the modes' widths. Of the heat in those grains, tunnelling aside, half is carried below 70 cm⁻¹ and nine tenths below 225, and the lowest three branches carry 87%. With tunnelling, the conductivity within such a grain is 1.00 W/(m K) along a, 1.00 along b and 0.53 along c. Tunnelling isn't calculated again for the mean values without four-phonon scattering and with one isotope of each element, but is held at 0.28 W/(m K).", "By the fitted force constants, the lowest optical mode at Γ is 131 cm⁻¹, moving the atoms mostly perpendicular to c, with 36% of its kinetic energy on Li, 31% on Y and 29% on Se; and the lowest mode of the waves that double the cell, at q = (0, 0, 3/2), is 37 cm⁻¹, moving the atoms mostly perpendicular to c, with 47% of its kinetic energy on Y, 38% on Se and 14% on S. Under 40 cm⁻¹ the fit can be off by tens of cm⁻¹, and can hide a weak instability. A mode can be low because its atoms are heavy, so these shares needn't show which atom is held most loosely.", "At 600 K its phonons are strongly damped. Heat then also shifts their frequencies, which is left out, and can change the value by a third or more.", "A separate calculation of its harmonic spectrum, by frozen waves, found no imaginary mode at its own wavevectors."]}, "run_times": {"this_property": ["Drawing of randomly displaced supercells: 1 s on 4 vCPUs (AMD EPYC).", "r²SCAN single point, 14 runs: from 5 s (28 atoms, 18 k-points) to 28 s (32 atoms, 24 k-points) on 16 vCPUs, summing to 3.0 min.", "r²SCAN single point, 140 runs: from 9 s (16 atoms, 16 k-points) to 46 s (24 atoms, 18 k-points) on 4 vCPUs (Intel Xeon), summing to 47 min.", "r²SCAN DFPT permittivity and Born charges with their ground state (4 atoms, 108 k-points, further k-points of its own for the field's response): 25 s on 4 vCPUs (Intel Xeon).", "phono3py and FourPhonon, phonon Boltzmann transport with three-phonon scattering and randomly sampled four-phonon processes, after a fit of force constants to given forces (4 atoms, 3,249 three-phonon q-points): 2.4 min on 16 vCPUs (AMD EPYC).", "Together these used 4.6 vCPU-hours."]}}